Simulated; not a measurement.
{"formula": "K2NaPuF8", "space_group": "I4/mmm", "property": "magnetic ground state among collinear orders", "method": {"name": "r²SCAN+U (U = 1 eV on Pu)", "program": "dft", "known_error": "Our tests don't give its error for the magnetic order of a compound of Np or Pu, and it can choose the wrong order, or give one to a crystal that really has none."}, "notes": ["The moments are spins alone, and a site's is that within a sphere whose radius is about 0.4 of its atom's shortest bond.", "The values with spin–orbit coupling rest on a further run, with no atom moved and the spins started along c. All the others leave it out. A small change in an actinide's spin doesn't show that the coupling matters little.", "The moments on plutonium are the spins alone, without the orbital moment, which opposes the spin and is usually as large or larger. The real moments on plutonium, and their order, may be quite different, or they may vanish.", "With spin–orbit coupling a gap in r²SCAN+U is usually too narrow, so it needn't be nearer the real one than the gap without."], "caution": "Some of these results are doubtful; see the notes after them.", "values": {"magnetic_order": "ferromagnetic", "kind_of_order_is_decided_in_this_method": false, "net_moment_μB_per_formula_unit": 3.0, "magnetisation_T": 0.19, "site_moments_μB": {"Pu": 2.78}, "with_spin_orbit": {"sizes_of_spin_moments_μB": {"Pu": 2.63}, "net_spin_moment_μB_per_formula_unit": 2.86}, "without_it_on_the_same_k_points": {"sizes_of_spin_moments_μB": {"Pu": 2.78}, "net_spin_moment_μB_per_formula_unit": 3.0}, "list_of_orders": [{"order": "spins opposed in all of the Pu–Pu pairs at 5.56 Å and half at 7.19 Å", "energy_meV_per_magnetic_atom": -0.2}, {"order": "spins opposed in half of the Pu–Pu pairs at 5.56 Å and half at 7.19 Å", "energy_meV_per_magnetic_atom": -0.1}, {"order": "spins opposed in none of the Pu–Pu pairs at 5.56 Å and all at 7.19 Å", "energy_meV_per_magnetic_atom": -0.1}, {"order": "parallel spins", "energy_meV_per_magnetic_atom": 0}]}, "structure": {"cell": {"a": 5.557, "c": 12.05}, "sites": [["K", "4d", 0, 0.5, 0.25], ["Na", "2a", 0, 0, 0], ["Pu", "2b", 0, 0, 0.5], ["F", "16m", 0.2275, 0.2275, 0.3964]], "relaxed_in": "r²SCAN+U (U = 1 eV on Pu)", "starting_structure": "a calculated one, made by putting other elements into a structure from the Materials Project or the Crystallography Open Database and relaxing it with the learned potential PET-OMat"}, "ground_state": {"method": "r²SCAN+U", "program": "dft", "energy_above_hull_meV_per_atom": 16}, "notes_on_the_results": {"notes": ["By their coarse meshes of k-points, the list's energies can be several meV off.", "The lowest orders that were compared lie within 1 meV per magnetic atom of each other, so in this method the crystal would order only below about 10 K, if at all, unless other pairs of spins couple more strongly.", "The magnetic order is undecided, since the lowest states are too close to rank with confidence. One of them has opposed spins and no net moment, and the values are for another.", "No state is clearly lower than this one, of those found from five collinear starts. The list's distances and energies, per Pu, are from rougher runs with fewer k-points, on the structure relaxed from parallel spins. With the full k-points, and relaxed only where that promised a gain, the best other state lies 0.2 meV per Pu lower. That is so slight that parallel spins are shown by convention. The gap depends on the order: in r²SCAN+U and on the same k-points, another state, with opposed spins and no net moment, has a gap that is 0.09 eV wider. The list leaves out the state without moments, which lies at +3157.", "The electrons with a U may settle in several states, and this is the lowest that a search found in this cell."]}}